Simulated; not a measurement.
{"formula": "GdMgPd", "space_group": "P-62m", "property": "relaxed structure and formation energy", "method": {"name": "r²SCAN", "program": "dft", "known_error": "On alloys and other crystals with few anions or none in our tests, it missed measured formation enthalpies by 0.05 eV per atom and volumes by 1.5% on average. Its competing phases and elements may have used one too. Put on one zero, their energies agreed within 0.13 meV per atom in nine of ten, but about one magnetic run in fifty ended in another state."}, "notes": ["A learned potential took the relaxation's first steps, and DFT finished it. No distortion of lower symmetry was looked for, except any that an order of spins or orbitals brings, so the crystal may be unstable against one.", "The hull is built from a list of measured and predicted phases of these elements, in the same method. Most of those were relaxed by a learned potential and then loosely by DFT, which in a few left the potential's cell as it was.", "In our tests the cohesive energies of 22 transition metals missed by 0.4 eV per atom on average, and a compound carries its elements' errors in proportion.", "The states at the Fermi level are averaged over about 0.1 eV.", "A label such as Pd1 counts that element's sites, in the structure's order.", "Our list of phases has no other structure of this formula, so none was compared.", "r²SCAN can choose the wrong magnetic order in a metal."], "caution": "Some of these results are doubtful; see the notes after them.", "structure": {"cell": {"a": 7.497, "c": 4.071}, "sites": [["Gd", "3f", 0.4144, 0, 0], ["Mg", "3g", 0.7587, 0, 0.5], ["Pd", "1a", 0, 0, 0], ["Pd", "2d", "1/3", "2/3", 0.5]], "relaxed_in": "r²SCAN", "before_relaxation": {"source": "a measured one from the Crystallography Open Database", "space_group": "P-62m", "cell": {"a": 7.501, "c": 4.041}, "sites": [["Gd", "3f", 0.4137, 0, 0], ["Mg", "3g", 0.7575, 0, 0.5], ["Pd", "1a", 0, 0, 0], ["Pd", "2d", "1/3", "2/3", 0.5]]}}, "values": {"formation_energy_eV_per_atom": -0.646, "energy_above_hull_meV_per_atom": 0, "cohesive_energy_eV_per_atom": 3.92, "band_gap_eV": 0.0, "states_at_fermi_level_per_eV_per_atom": 0.64, "unenhanced_sommerfeld_coefficient_mJ_per_K2_per_mol_of_atoms": 1.51, "density_g_per_cm3": 7.24, "volume_Å3_per_atom": 22.02, "magnetic_order": "ferromagnetic", "kind_of_order_is_decided_in_this_method": false, "net_moment_μB_per_formula_unit": 7.62, "dimensions_of_bonding": 3, "is_polar": false, "nearest_neighbours_Å": {"Mg–Pd": 2.72, "Gd–Pd": 3.04}, "neighbours": {"Gd": "5 Pd (4 at 3.04 and 1 at 3.11 Å) and 6 Mg (2 at 3.29 and 4 at 3.38 Å)", "Mg": "4 Pd (2 at 2.72 and 2 at 2.91 Å), 2 Mg at 3.13 Å and 6 Gd (2 at 3.29 and 4 at 3.38 Å)", "Pd1": "6 Mg at 2.72 Å and 3 Gd at 3.11 Å", "Pd2": "3 Mg at 2.91 Å and 6 Gd at 3.04 Å"}, "shortest_distances_of_other_pairs_Å": {"Gd–Gd": 3.91}, "lowest_mixture_of_other_formulas": [{"formula": "Gd2MgPd2", "space_group": "P4/mbm", "share_of_atoms": 0.556, "formation_energy_eV_per_atom": -0.732, "structure_is_by_analogy": true}, {"formula": "GdMg2Pd", "space_group": "Cmcm", "share_of_atoms": 0.444, "formation_energy_eV_per_atom": -0.506, "structure_is_by_analogy": true}], "energy_above_that_mixture_meV_per_atom": -15}, "measured": ["Measured at an unlisted temperature: a = 7.501 Å and c = 4.041 Å (Łątka et al., Journal of Solid State Chemistry 168, 331, 2002; COD 1537261). The relaxed volume is 0.6% larger. In the measured cell, the relaxed fractional coordinates put every atom within 0.01 Å of its measured place.", "The measured magnetic order is ferromagnetic, at low temperature (quoted by Hartmann et al., arXiv:cond-mat/0508528, 2005).", "The measured Curie temperature is 96 K (quoted by Hartmann et al., arXiv:cond-mat/0508528, 2005).", "A real order can be non-collinear, or repeat over a longer distance than any of the few arrangements that are calculated.", "Measured: volume 21.88 Å³/atom (diffraction)."], "notes_on_the_results": {"notes": ["The formation energy is relative to ferromagnetic hcp Gd, hcp Mg and fcc Pd (ferromagnetic in r²SCAN, unlike the real metal; the moments lower it by about 10 meV per atom).", "The relaxed crystal is itself among the listed phases, one from the Materials Project, and the Materials Project or the COD lists a sample in its space group.", "The magnetic order is undecided, since the lowest states are too close to rank with confidence."]}, "run_times": {"relaxation_and_ground_state": ["r²SCAN single point, 8 runs (9 atoms, spin-polarised): from 24 s (250 k-points, light settings) to 2.0 min (588 k-points) on 4 vCPUs, summing to 6.0 min.", "r²SCAN single point, 7 runs (spin-polarised): from 16 s (18 atoms, 5×5×5 k-mesh, light settings) to 1.7 min (18 atoms, 294 k-points) on 16 vCPUs (AMD EPYC), summing to 5.1 min.", "r²SCAN relaxation, 2 runs (spin-polarised): 17 s (9 atoms, 225 k-points, 5 steps) and 2.3 min (18 atoms, 294 k-points, 4 steps) on 16 vCPUs (AMD EPYC).", "r²SCAN single point with band energies (9 atoms, 588 k-points, bands at 120 k-points, spin-polarised): 40 s on 16 vCPUs (AMD EPYC).", "Together these used 2.6 vCPU-hours."]}}